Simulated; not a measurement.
{"formula": "SnGeS2", "space_group": "Pmn2_1", "property": "large polarons", "method": {"name": "r²SCAN+rVV10, by Fröhlich's model and Feynman's solution of it, from the band masses, the Born charges and the vibrations at Γ, with the response to a field in r²SCAN", "program": "dft", "known_error": "In our tests on six simple semiconductors and halides, the electrons' coupling lay within 20% of the value that follows from measurements in five (listed by Devreese, arXiv:cond-mat/0004497) and was half of it in CuCl (whose measured phonon we took from memory), and holes, edges of d or f bands and compounds of Pb, Bi or Po weren't tested."}, "notes": ["Spin–orbit coupling is left out. Where an edge is made of the levels of Sn, other than s levels, it can change that carrier's mass severalfold, and the other values change with the mass.", "Masses are in electron masses, at the polar phonons' energy from each band edge, and α is the Fröhlich coupling. The model leaves out short-range forces, which can trap a carrier whatever its α.", "Here k is in the reciprocal vectors of the cell that is given."], "caution": "Some of these results are doubtful; see the notes after them.", "values": {"electron_frohlich_coupling": 0.514, "electron_polaron_binding_meV": 18, "electron_polaron_mass_m_e": 0.39, "hole_frohlich_coupling": 0.581, "hole_polaron_binding_meV": 20, "hole_polaron_mass_m_e": 0.46, "mean_longitudinal_polar_phonon_meV": 34}, "structure": {"cell": {"a": 3.787, "b": 10.806, "c": 4.441}, "sites": [["Sn", "2a", 0, 0.1382, 0], ["Ge", "2a", 0, 0.6217, 0.242], ["S", "2a", 0, 0.4054, 0.3924], ["S", "2a", 0, 0.8975, 0.8962]], "relaxed_in": "r²SCAN+rVV10", "starting_structure": "a calculated one from the Open Quantum Materials Database"}, "ground_state": {"method": "r²SCAN+rVV10", "program": "dft", "energy_above_hull_meV_per_atom": 24, "magnetic_order": "none"}, "notes_on_the_results": {"notes": ["ε∞ is 11.97 and ε₀ is 24.1, and 1/ε∞ − 1/ε₀, as a mean over directions, is 0.0420. The longitudinal polar modes that screen most lie between 30 and 40 meV.", "Electrons, at a point near k = (0.33, 0, 0): the conductivity mass is 0.35, and α uses ⟨√m⟩² = 0.37. Summed over the polar modes, α is 0.51, and with a mean phonon of 34 meV the length √(ħ/2mω) is 17.5 Å. The polaron is bound by 17.5 meV, and its mass is 0.39.", "Holes, at a point near k = (0, 0.47, 0.42): the conductivity mass is 0.41, and α uses ⟨√m⟩² = 0.47. Summed over the polar modes, α is 0.58, and with a mean phonon of 34 meV the length √(ħ/2mω) is 15.4 Å. The polaron is bound by 19.9 meV, and its mass is 0.46. With the band's anisotropy, the coupling is taken to add to the polaron's mass as α = 0.70 would in a round band. By direction and band, the masses run from about 0.26 to 1.8 or more, so one mass stands for them only roughly.", "With so narrow a calculated gap, ε∞ and a light band's mass can be far off, and the polarons' values with them.", "The remaining notes are on the crystal's structure and ground state.", "At its size, the gap in r²SCAN+rVV10 is typically 20 to 40% too narrow, by our tests, and can be under half the real one."]}, "run_times": {"this_property": ["r²SCAN+rVV10 finite-difference Γ-point phonons with their ground state (8 atoms, 120 k-points): 1.7 min on 16 vCPUs (Intel Xeon).", "r²SCAN DFPT permittivity and Born charges with their ground state (8 atoms, 120 k-points, 576-point k-mesh for the density and further k-points of its own for the field's response): 74 s on 16 vCPUs (Intel Xeon).", "r²SCAN+rVV10 single point with band energies, 2 runs (8 atoms, 60 k-points): 14 s (bands at 204 k-points) and 17 s (bands at 99 k-points) on 16 vCPUs (Intel Xeon).", "r²SCAN+rVV10 single point with band energies, 5 runs (8 atoms, 60 k-points): from 6 s (bands at 10 k-points) to 12 s (bands at 14 k-points) on 4 vCPUs (Intel Xeon), summing to 43 s.", "Together these used 58 vCPU-minutes."]}}